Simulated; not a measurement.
{"formula": "CuV(PO4)2", "space_group": "P2_1/m", "property": "refractive index and optical absorption", "method": {"name": "r²SCAN by independent particles, moved to HSE06's gap, without excitons, local fields, phonons or spin–orbit coupling", "program": "dft", "known_error": "We have no test on magnets, and in our tests on 54 other crystals with direct gaps over 1.2 eV, it missed the refractive index measured below the gap by 3% on average."}, "notes": ["The onsets share the error of HSE06's gap. In our tests on 44 magnetic insulators of 3d metals, HSE06 missed the measured gap, mostly an edge of absorption, by 0.7 eV on average, and was usually too wide.", "The remaining notes are on the crystal's structure and ground state.", "r²SCAN binds monovalent Cu in oxides too weakly against divalent Cu and the metal, by about 0.1 eV for each Cu atom in our test against measurement. So it makes Cu₂O unstable against CuO and Cu, though the real one is stable.", "r²SCAN can choose the wrong magnetic order, or give one to a crystal that really has none."], "caution": "Some of these results are doubtful; see the notes after them.", "values": {"refractive_index_at_long_wavelengths": 1.94, "electronic_permittivity": 3.78, "refractive_index_at_589_nm": 2.03, "refractive_index_at_589_nm_by_polarisation": {"along a": 1.95, "along c": 2.01, "along b": 2.14}, "birefringence_at_long_wavelengths": 0.136, "birefringence_at_589_nm": 0.188, "abbe_number": null, "onset_of_direct_absorption_at_1_per_μm_eV": 2.78, "onset_above_band_gap_eV": 0.04, "onset_of_direct_absorption_at_10_per_μm_eV": 3.33, "direct_absorption_at_589_nm_per_μm": 0, "efficiency_of_an_ideal_solar_cell_0.5_μm_thick_by_direct_absorption_percent": 7.4}, "structure": {"cell": {"a": 4.779, "b": 5.818, "c": 9.715, "beta": 92.8}, "sites": [["Cu", "2e", 0.1052, 0.25, 0.2132], ["V", "2e", 0.4352, 0.25, 0.7179], ["P", "2e", 0.5929, 0.25, 0.4105], ["P", "2e", 0.8855, 0.25, 0.9031], ["O", "2e", 0.1924, 0.25, 0.8678], ["O", "2e", 0.2777, 0.25, 0.3897], ["O", "2e", 0.6775, 0.25, 0.5645], ["O", "2e", 0.857, 0.25, 0.0564], ["O", "4f", 0.2838, 0.5518, 0.1711], ["O", "4f", 0.2773, 0.5344, 0.6596]], "relaxed_in": "r²SCAN", "starting_structure": "a calculated one from the Materials Project"}, "ground_state": {"method": "r²SCAN", "program": "dft", "energy_above_hull_meV_per_atom": 35, "magnetic_order": "antiferromagnetic", "kind_of_order_is_decided_in_this_method": false}, "notes_on_the_results": {"notes": ["Every transition is moved up by 2.13 eV, which makes the least direct gap 2.74 eV, as in HSE06. That is also its band gap.", "The transition across r²SCAN's least direct gap is forbidden or nearly so: its Kane energy 2|p|²/m is under 0.01 eV. No transition at that point up to 3.0 eV higher has a mean Kane energy of 1 eV.", "The polarisations' onsets lie close together: their spread, from where one reaches 1 per μm to where all do, is 0.07 eV.", "Up to 10 eV, the mean ε₂, smoothed by 0.1 eV, has peaks of 1.6 at 3.5 eV, 2.7 at 5.1 eV, 2.7 at 6.0 eV and 2.3 at 7.8 eV.", "The mean index rises by 0.0996 from 656 to 486 nm, for an Abbe number of 10.4, which doesn't count, since the crystal absorbs at or near those wavelengths.", "Sunlight (AM1.5G) offers 3.6 mA/cm² above the band gap of 2.74 eV, of which a film 500 nm thick on a mirror, with no reflection at its front, absorbs 3.3. With only the radiative loss of a perfect absorber with that gap, a film's efficiency would be 7.4%. That is as uncertain as the absorption near the edge.", "The shift exceeds the gap that it corrects, so the strength of the absorption near the edge is uncertain. Where that absorption is strong, the index is uncertain too, even at long wavelengths. In a magnet one shift for all transitions is crude, and those within an ion's own shell, which colour many such crystals, are missing.", "The remaining notes are on the crystal's structure and ground state.", "The magnetic order is undecided, since the lowest states are too close to rank with confidence.", "Without a U, the gap in r²SCAN of a compound with moments on an open d shell can be several times too narrow."]}, "run_times": {"this_property": ["HSE06 single point with band energies (48 atoms, 18 k-points, bands at 8 k-points, spin-polarised): 86 s on 32 vCPUs (AMD EPYC).", "r²SCAN single point with independent-particle optics (48 atoms, 84 k-points, 42-point k-mesh for the optics, 325 bands, k·p interpolation between the k-points, spin-polarised): 1.9 min on 16 vCPUs (AMD EPYC).", "r²SCAN single point with independent-particle optics (48 atoms, 84 k-points, 1 k-point for the optics, 79 empty bands, spin-polarised): 91 s on 16 vCPUs (AMD EPYC).", "Together these used 1.7 vCPU-hours."]}}